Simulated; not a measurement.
{"formula": "CdNiCl5", "space_group": "C2/c", "property": "electric field gradients and quadrupole couplings", "method": {"name": "r²SCAN+U (U = 2.4 eV on Ni)", "program": "our DFT code", "known_error": "In our tests on 74 crystals, none a known magnet or with a U, 83 quadrupole couplings lay typically 10% from the measured ones, but small ones can be far off, and in four salts with nearly degenerate d orbitals Fe's Mössbauer splittings were mostly 1.6 to 3 times too large."}, "notes": ["The gradients are for atoms at rest. Vzz is the tensor's principal value of largest size. A coupling is the size of eQVzz/h, for the isotope's tabulated quadrupole moment Q (Stone, IAEA, INDC(NDS)-0833, 2021). A site's number counts its element's sites in the structure's order.", "The gradient at Ni is less sure than the known error says. In our repeats of gradients over 0.3 × 10²¹ V/m² that passed our other checks, our DFT code's and VASP's sizes differed by over a quarter at 17 of 48 sites of Ni and 12 of 44 of Ir, against 4% of all others.", "The gradients are those of the magnetic state, whose order, uneven filling of the orbitals or slight distortion can give a site a gradient or an asymmetry that the structure's symmetry forbids. Where it makes a site's atoms differ, the largest is given. An NQR line leaves out the hyperfine field of that order, which would split it.", "The remaining notes are on the crystal's structure and ground state.", "In our tests on five chlorides and bromides, the gap in r²SCAN with a U was up to 1.5 eV too narrow.", "r²SCAN+U can choose the wrong magnetic order, or give one to a crystal that really has none."], "caution": "The crystal's structure or ground state is in some doubt; see the notes after the results.", "structure": {"cell": {"a": 9.161, "b": 8.317, "c": 9.309, "beta": 110.17}, "sites": [["Cd", "4e", 0, 0.0549, 0.25], ["Ni", "4c", 0.25, 0.25, 0], ["Cl", "4e", 0, 0.7504, 0.25], ["Cl", "8f", 0.1021, 0.3009, 0.1395], ["Cl", "8f", 0.2156, -0.0132, 0.0186]], "relaxed_in": "r²SCAN+U (U = 2.4 eV on Ni)", "starting_structure": "a calculated one from the Alexandria database"}, "values": {"sites": {"Cd": {"Vzz_1e21_V_per_m2": 10.7, "asymmetry": 0.47}, "Ni": {"Vzz_1e21_V_per_m2": 4.34, "asymmetry": 0.14, "isotope": "61Ni", "quadrupole_coupling_size_MHz": 17.0, "highest_NQR_line_MHz": 8.52}, "Cl1": {"Vzz_1e21_V_per_m2": -13.9, "asymmetry": 0.5, "Vzz_axis": "at 90° to its shortest bond (to Cd)", "isotope": "35Cl", "quadrupole_coupling_size_MHz": 27.5, "highest_NQR_line_MHz": 14.3}, "Cl2": {"Vzz_1e21_V_per_m2": 21.9, "asymmetry": 0.47, "Vzz_axis": "towards a neighbouring Ni", "isotope": "35Cl", "quadrupole_coupling_size_MHz": 43.3, "highest_NQR_line_MHz": 22.5}, "Cl3": {"Vzz_1e21_V_per_m2": 19.4, "asymmetry": 0.6, "Vzz_axis": "towards a neighbouring Ni", "isotope": "35Cl", "quadrupole_coupling_size_MHz": 38.4, "highest_NQR_line_MHz": 20.3}}}, "ground_state": {"method": "r²SCAN+U", "program": "our DFT code", "energy_above_hull_meV_per_atom": 153, "magnetic_order": "antiferromagnetic"}, "notes_on_the_results": {"notes": ["By Löwdin's projections, Cl1's p orbital along the axis of Vzz holds 1.99 electrons, and the two across it 1.81 each on average; Cl2's p orbital along the axis of Vzz holds 1.59 electrons, and the two across it 1.94 each on average; Cl3's p orbital along the axis of Vzz holds 1.61 electrons, and the two across it 1.93 each on average. These counts move charge from anions to cations, so they compare only between sites with like neighbours, and to about 0.03 electron. In our tests such counts followed large changes of a gradient, but not always those of about 10%.", "The remaining notes are on the crystal's structure and ground state.", "The electrons with a U may settle in several states, and this is the lowest that a search found in this cell."]}, "run_times": {"this_property": ["Our DFT code, r²SCAN+U single point with electric field gradients (14 atoms, 128 k-points, spin-polarised): 52 s on 16 vCPUs (Intel Xeon).", "Our DFT code, r²SCAN+U single point (14 atoms, 128 k-points, spin-polarised): 98 s on 16 vCPUs (Intel Xeon).", "Together these used 40 vCPU-minutes."]}}